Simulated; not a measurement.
{"formula": "Zr2V4Si3C3", "space_group": "C2/c", "property": "plasma frequency and Fermi velocity", "method": {"name": "r²SCAN", "program": "The DFT code and BoltzTraP2 26.3.1", "known_error": "In our tests on 28 metals, its plasma frequencies missed the measured ones by 13% in the median and were mostly too high, most of all in the magnets Fe and FeSn, at 1.7 and 2.6 times the measured."}, "notes": ["BoltzTraP2 interpolated the bands from 4460 irreducible k-points. The sums over the Fermi surface are at 300 K, without spin–orbit coupling. The plasma frequency is Drude's, unscreened. All electrons are taken to have one mean free path λ, which isn't calculated. Correlations that make electrons heavier are left out."], "structure": {"cell": {"a": 8.997, "b": 5.194, "c": 13.076, "beta": 103.82}, "sites": [["Zr", "8f", 0.0398, 0.0803, 0.8831], ["V", "8f", 0.1117, 0.4093, 0.0817], ["V", "8f", 0.2252, 0.4218, 0.4183], ["Si", "4e", 0, 0.4292, 0.25], ["Si", "8f", 0.2424, 0.1563, 0.2507], ["C", "4c", 0.25, 0.25, 0], ["C", "8f", 0.0858, 0.2568, 0.4999]], "relaxed_in": "r²SCAN", "starting_structure": "a calculated one from the Open Quantum Materials Database"}, "values": {"plasma_frequency_eV": 2.27, "rms_fermi_velocity_1e5_m_per_s": 1.92, "resistivity_times_mean_free_path_1e-16_ohm_m2": 20.5, "lowest_plasma_frequency_eV": 1.84, "highest_plasma_frequency_eV": 2.68, "resistivity_times_mean_free_path_along_best_axis_1e-16_ohm_m2": 15.5, "resistivity_times_mean_free_path_along_worst_axis_1e-16_ohm_m2": 29.3}, "ground_state": {"method": "r²SCAN", "program": "dft", "energy_above_hull_meV_per_atom": 44, "magnetic_order": "none"}, "notes_on_the_results": {"notes": ["The plasma frequency is 2.68 eV along b, 2.21 normal to the bc plane and 1.84 along c, with a root mean square of 2.27. On their own k-mesh, these sums have 0.66 states per eV and atom at the Fermi level.", "The resistivity times λ is 15.5 × 10⁻¹⁶ Ω m² along b, 20.9 at 5° from the normal to the bc plane and 29.3 at 5° from c, with a harmonic mean of 20.5."]}, "run_times": {"this_property": ["r²SCAN single point with band energies, 14 runs (24 atoms, 192 k-points): from 19 s (bands at 82 k-points) to 99 s (bands at 892 k-points) on 16 vCPUs, summing to 12 min.", "BoltzTraP2, band interpolation and Boltzmann transport, 4 runs (24 atoms, 13 bands): from 3 s (82 irreducible k-points) to 11 s (1,469 irreducible k-points) on 4 vCPUs (Intel Xeon), summing to 21 s.", "BoltzTraP2, band interpolation and Boltzmann transport (24 atoms, 13 bands, 4,460 irreducible k-points): 48 s on 32 vCPUs (AMD EPYC).", "Together these used 3.6 vCPU-hours."]}}